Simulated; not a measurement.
{"formula": "Cs2TeI6", "space_group": "Fm-3m", "property": "relaxed structure and ground state", "method": {"name": "vdW-DF2", "program": "VASP 6.6.1", "in_general": "The crystal is relaxed with density functional theory in VASP, a plane-wave PAW code, using vdW-DF2, a nonlocal van der Waals functional, with spin. DFT starts from a learned potential's guess (PET-MAD or PET-OMat) where that lies near the starting structure, and from the starting structure too where the guess goes far. A few collinear magnetic orders are tried wherever a moment survives, and the relaxation keeps the starting symmetry unless such an order lowers it. All this is at 0 K, for perfectly ordered crystals, without zero-point energy, spin–orbit coupling or a Hubbard U. VASP gives the energies, forces and stresses, and our own optimiser moves the atoms and the cell, with the stress corrected for the finite cutoff.", "caveats": ["Spin–orbit coupling, which is left out, may narrow this gap. In our tests on 207 iodides, pooled over methods from PBE and r²SCAN to hybrids and G₀W₀, it took 0.2 eV off the gap in the median, and up to 0.5."]}, "values": {"volume_Å3_per_atom": 49.7, "density_g_per_cm3": 4.29, "formation_energy_eV_per_atom": -0.87, "band_gap_eV": 0.99, "least_direct_gap_eV": 1.29, "magnetic_order": "none"}, "structure": {"cell": {"a": 12.14}, "sites": [["Cs", "8c", 0.25, 0.25, 0.25], ["Te", "4a", 0, 0, 0], ["I", "24e", 0.2526, 0, 0]], "relaxed_in": "vdW-DF2", "starting_structure": "a calculated one from the Materials Project", "before_relaxation": {"space_group": "Fm-3m", "cell": {"a": 11.865}, "sites": [["Cs", "8c", 0.25, 0.25, 0.25], ["Te", "4a", 0, 0, 0], ["I", "24e", 0.2493, 0, 0]]}}, "measured": ["Measured at an unlisted temperature: a = 11.700 Å (Manojlovic, Bulletin of the Institute of Nuclear Sciences Boris Kidrich 6, 149, 1956; COD 1534979). The relaxed volume is 11.7% larger. Only the cell is compared, since that entry's coordinates are uncertain."], "notes_on_the_results": {"notes": ["Relaxed Cs₂TeI₆: space group Fm-3m, 9 atoms in the primitive cell, 49.70 Å³ per atom, 4.29 g/cm³", "Neighbours: Cs has 12 I at 4.29 Å [CsI₁₂ cuboctahedron]. Te has 6 I at 3.07 Å [TeI₆ octahedron]. I has 1 Te at 3.07 Å and 4 Cs at 4.29 Å.", "Formation energy: −0.870 eV per atom, from bcc Cs (space group Im-3m), trigonal Te (space group P3_121) and solid I₂ (space group Cmce).", "Magnetism: no moments survive from a start with parallel spins.", "Band gap (vdW-DF2): 0.99 eV, indirect, from Γ to L. The least direct gap is 1.29 eV, at L. Spin–orbit coupling, which is left out, may narrow this gap. In our tests on 207 iodides, pooled over methods from PBE and r²SCAN to hybrids and G₀W₀, it took 0.2 eV off the gap in the median, and up to 0.5."]}, "run_times": {"this_calculation": ["VASP, vdW-DF2 single point (9 atoms, 16 k-points, spin-polarised, light settings): 49 s on 16 vCPUs (Intel Xeon).", "The learned potential PET-OMat, finite-difference Hessian to precondition DFT's relaxation, 2 runs (9 atoms): 11 s each on 4 vCPUs (Intel Xeon).", "VASP, vdW-DF2 relaxation, 2 runs (9 atoms): 2.4 min (4×4×4 k-mesh, 3 steps) and 3.3 min (16 k-points, 4 steps) on 16 vCPUs (AMD EPYC).", "VASP, vdW-DF2 single point with band energies (9 atoms, 4×4×4 k-mesh, bands at 52 k-points): 2.0 min on 16 vCPUs (AMD EPYC).", "Together these used 2.3 vCPU-hours."]}}